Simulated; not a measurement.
{"material": "VNi₂Ga on AlGaN₂(0001)", "family": "contacts to nitride semiconductors", "design": {"semiconductor": "AlGaN2", "face": "(0001)", "contact": "VNi2Ga"}, "name": "VNi₂Ga on AlGaN₂(0001)", "semiconductor": "AlGaN2", "semiconductor_face": "(0001)", "contact": "VNi2Ga", "contact_structure": "relaxed from COD 1522462", "contact_space_group": "Fm-3m", "spin": "none, so any magnetic order is left out", "terminating_element": null, "segregated_element": null, "method": "Periodic cells of alternating semiconductor and contact, each with two interfaces and its own orientation of the contact, which takes the strain. The learned potential PET-MAD chose each cell's endings and arrangement. Our DFT code then relaxed all but the semiconductor's middle in r²SCAN (PAW, 480 eV). A barrier joins r²SCAN's Fermi level to the bulk's HSE06 band edges through the electrostatic potential in that middle, with spin–orbit coupling in the valence edge. It is the named face's, and the interface energy is the mean of that face's and the opposite one's. The interface energy is against the bulk semiconductor and the strained contact, whose strain energy is the learned potential's, at the chemical potentials given, which are in the middle of any range that is left free, and against the pure element for any added atoms. That with no reservoir has each cell at the potentials that favour it least, of those that the two crystals allow with the difference between the two mixed elements held as given. A relaxation has settled once its forces are under 0.12 eV/Å and the next step promises under 0.03 eV, or once they are under 0.35 eV/Å and two steps have gained under 0.03 eV.", "check_against_measurements": {"summary": "This method failed its comparison with measurements on such contacts. Against published electron barriers of 13 contacts on GaN and AlN, it was 1.16 eV off (root mean square), though studies of n-type and p-type layers differ by more than that among themselves. Within one study, the difference between two contacts was 1.00 eV off, which is worse than the 0.42 eV of predicting none. AlGaN₂, BN, most compounds and interface energies are unchecked. That comparison came before the search was made to favour stoichiometric faces, and a rerun of most of its cases was still worse than predicting none. The calculated gaps of GaN and AlN are 3.15 and 5.61 eV, against a measured 3.43 (Liu et al., MRS Proceedings) and 6.02 (Physical Review B 82, 075208, 2010). So these values are this method's, and aren't known to be a real contact's.", "properties": {}}, "notes": ["across this face the ordered alloy is a stack of pure planes, and each face is tried with only three of its four endings, so which parent compound's layer the contact meets, and a surplus of up to a plane, needn't be a preference", "on this polar face the barrier is rough, as the potential's slope in the semiconductor's middle is followed in a straight line to the face", "every interface is clean and at 0 K; the search lets the outer 3 to 4 Å of each crystal mix, which for a reactive metal can take up most or all of the contact, as that may be only 11 Å thick", "the search is short and can miss the lowest arrangement, and the barriers have no image lowering or band bending", "the k-mesh is shifted to leave out the zone's centre, so states at a band's very edge aren't sampled; a negative barrier means that the Fermi level lies in the band, and its size is rough", "VASP supplied the band edges' small steps from the k-mesh to the true extrema, and the spin–orbit shift", "the two mixed elements' chemical potentials differ as the energies of formation of AlN and GaN do, or as nearly as the contact allows", "in choosing the cells, any more or less N than a stoichiometric face has was priced at whichever end of the semiconductor's range of chemical potentials favours it least", "AlGaN₂ is an ordered crystal, which stands for the alloy with equal parts", "the search could add or remove outer atoms, so the element that meets the contact needn't be the one that usually ends this face"], "electron_barrier_eV": 1.51, "hole_barrier_eV": 2.67, "hse06_band_gap_eV": 4.18, "interface_energy_J_per_m2": 1.77, "interface_energy_with_no_reservoir_J_per_m2": 1.99, "values_are": "means over the cells", "cells_without_a_result": 0, "barrier_standard_error_eV": 0.3, "barrier_standard_error_is": "from these cells' scatter", "chemical_potentials_against_the_elements_eV": {"Al": -2.36, "Ga": -0.41, "N": -0.89, "V": -0.41, "Ni": -0.2}, "cells": [{"contact_face": "(111)", "contact_strains_percent": [2.5, 2.5], "area_angstrom2": 60.0, "formula": "Al28Ga51N63Ni29V15", "electron_barrier_eV": 1.81, "hole_barrier_eV": 2.37, "interface_energy_J_per_m2": 1.7, "rough_electron_barrier_at_the_opposite_face_eV": 1.22, "k_mesh": [4, 4, 1], "largest_force_eV_per_angstrom": 0.06, "relaxation_settled": true, "thickest_mixed_layer_angstrom": 0.0, "contact_atoms": 60, "contact_atoms_over_3.6_angstrom_from_the_semiconductors": 38, "structure_from_the_learned_potential": {"lattice_angstrom": [[-1.573, 8.172, 0.0], [-6.291, -5.448, 0.0], [-0.086, -3.603, 35.801]], "species": ["V", "V", "V", "V", "Ni", "Ni", "Ni", "Ni", "Ga", "Ga", "Ga", "Ni", "Ni", "Ni", "Ga", "Ni", "V", "V", "V", "N", "N", "N", "N", "N", "N", "N", "Ga", "Ga", "Ga", "Ga", "Ga", "Ga", "Ga", "N", "N", "N", "N", "N", "N", "N", "Al", "Al", "Al", "Al", "Al", "Al", "Al", "N", "N", "N", "N", "N", "N", "N", "Ga", "Ga", "Ga", "Ga", "Ga", "Ga", "Ga", "N", "N", "N", "N", "N", "N", "N", "Al", "Al", "Al", "Al", "Al", "Al", "Al", "N", "N", "N", "N", "N", "N", "N", "Ga", "Ga", "Ga", "Ga", "Ga", "Ga", "Ga", "N", "N", "N", "N", "N", "N", "N", "Al", "Al", "Al", "Al", "Al", "Al", "Al", "N", "N", "N", "N", "N", "N", "N", "Ga", "Ga", "Ga", "Ga", "Ga", "Ga", "Ga", "N", "N", "N", "N", "N", "N", "N", "Al", "Al", "Al", "Al", "Al", "Al", "Al", "N", "N", "N", "N", "N", "N", "N", "Ga", "Ga", "Ga", "Ga", "Ga", "Ga", "Ga", "Ni", "Ga", "Ga", "Ga", "Ga", "Ni", "Ni", "Ni", "Ni", "V", "V", "V", "V", "Ni", "Ni", "Ni", "Ni", "Ga", "Ga", "Ga", "Ga", "Ni", "Ni", "Ni", "Ni", "V", "V", "V", "V", "Ni", "Ni", "Ni", "Ni", "Ga", "Ga", "Ga", "Ga", "Ni", "Ni", "Ni", "Ni"], "cartesian_positions_angstrom": [[-0.717, 0.373, -15.093], [-3.94, -2.244, -15.101], [-4.597, 1.834, -15.037], [-1.56, 4.548, -14.732], [-6.304, 3.684, -14.152], [-5.135, -0.387, -14.241], [-1.891, -1.473, -14.086], [-2.393, 1.778, -14.081], [-4.024, 4.258, -13.639], [-6.827, 1.396, -13.561], [-6.328, -2.778, -13.553], [-0.539, 0.258, -12.71], [-4.135, -2.342, -12.702], [-4.548, 2.168, -12.666], [-3.204, -0.0, -12.612], [-6.528, -0.598, -12.31], [-2.124, 3.23, -12.26], [-2.484, 5.608, -12.242], [-6.275, 3.643, -11.748], [-6.234, -5.356, -10.649], [-4.653, -2.826, -10.65], [-4.811, 2.733, -10.64], [-3.151, -0.002, -10.568], [-1.658, 2.751, -10.45], [-6.282, -0.092, -10.454], [-3.077, 5.504, -10.435], [-4.682, -0.965, -9.923], [-3.228, 1.782, -9.878], [-1.555, -0.812, -9.886], [-6.309, 1.707, -9.85], [-6.355, -3.566, -9.844], [-4.626, 4.564, -9.823], [-1.542, 4.538, -9.724], [-4.704, -0.934, -7.942], [-1.558, -0.882, -7.935], [-3.174, 1.814, -7.929], [-6.293, -3.62, -7.917], [-6.297, 1.809, -7.917], [-4.706, 4.537, -7.905], [-1.575, 4.537, -7.824], [-3.15, -0.004, -7.328], [-6.287, -5.441, -7.31], [-6.269, -0.013, -7.3], [-4.715, -2.723, -7.309], [-4.727, 2.72, -7.305], [-3.142, 5.471, -7.295], [-1.593, 2.712, -7.295], [-4.72, -2.726, -5.438], [-6.282, 0.0, -5.43], [-3.147, -0.0, -5.45], [-4.722, 2.726, -5.436], [0.002, 0.002, -5.44], [-1.579, 2.715, -5.428], [-3.151, 5.459, -5.428], [-6.291, -3.632, -4.747], [-1.573, 4.541, -4.754], [-4.713, -0.91, -4.748], [-6.292, 1.816, -4.747], [-1.574, -0.899, -4.748], [-3.152, 1.812, -4.748], [-4.719, 4.542, -4.747], [-6.291, -3.632, -2.798], [-1.573, 4.54, -2.798], [-4.718, -0.908, -2.798], [-6.291, 1.816, -2.798], [-1.573, -0.908, -2.798], [-3.145, 1.816, -2.798], [-4.718, 4.54, -2.798], [-4.718, -2.724, -2.226], [-6.291, 0.0, -2.226], [-3.145, 0.0, -2.226], [-4.718, 2.724, -2.226], [0.0, 0.0, -2.226], [-1.573, 2.724, -2.226], [-3.145, 5.448, -2.226], [-4.718, -2.724, -0.334], [-6.291, 0.0, -0.334], [-3.145, 0.0, -0.334], [-4.718, 2.724, -0.334], [0.0, 0.0, -0.334], [-1.573, 2.724, -0.334], [-3.145, 5.448, -0.334], [-6.291, -3.632, 0.334], [-1.573, 4.54, 0.334], [-4.718, -0.908, 0.334], [-6.291, 1.816, 0.334], [-1.573, -0.908, 0.334], [-3.145, 1.816, 0.334], [-4.718, 4.54, 0.334], [-6.291, -3.632, 2.3], [-1.573, 4.54, 2.3], [-4.718, -0.908, 2.3], [-6.291, 1.816, 2.3], [-1.573, -0.908, 2.3], [-3.145, 1.816, 2.3], [-4.718, 4.54, 2.3], [-4.718, -2.724, 2.872], [-6.291, 0.0, 2.872], [-3.145, 0.0, 2.872], [-4.718, 2.724, 2.872], [0.0, 0.0, 2.872], [-1.573, 2.724, 2.872], [-3.145, 5.448, 2.872], [-4.719, -2.723, 4.774], [-6.292, 0.001, 4.775], [-3.148, -0.0, 4.771], [-4.72, 2.725, 4.774], [0.0, 0.0, 4.77], [-1.574, 2.726, 4.77], [-3.146, 5.448, 4.774], [-6.294, -3.631, 5.42], [-1.574, 4.541, 5.426], [-4.719, -0.907, 5.426], [-6.292, 1.818, 5.426], [-1.572, -0.905, 5.42], [-3.145, 1.816, 5.42], [-4.719, 4.541, 5.425], [-6.3, -3.631, 7.393], [-1.566, -0.901, 7.393], [-3.142, 1.808, 7.393], [-4.718, 4.54, 7.407], [-6.289, 1.816, 7.409], [-4.718, -0.909, 7.409], [-1.574, 4.542, 7.408], [-4.732, -2.732, 7.945], [-4.704, 2.716, 7.946], [-3.145, 5.465, 7.947], [-6.291, 0.001, 7.96], [-1.58, 2.722, 7.954], [-3.138, -0.004, 7.951], [0.001, 0.008, 7.954], [-4.754, -2.754, 9.855], [-3.157, 5.496, 9.856], [-4.675, 2.709, 9.856], [-6.295, 0.001, 9.873], [-1.597, 2.724, 9.864], [-3.132, -0.018, 9.861], [-6.281, -5.425, 9.864], [-4.72, 4.541, 10.46], [-4.69, -0.963, 10.495], [-1.643, 4.543, 10.512], [-6.258, 1.873, 10.51], [-6.325, -3.639, 10.592], [-3.122, 1.793, 10.591], [-1.565, -0.873, 10.594], [-6.288, -0.008, 12.032], [-0.706, 3.171, 12.821], [-1.609, 7.186, 12.818], [-3.976, 0.504, 12.808], [-4.711, 4.53, 12.888], [-1.579, 0.896, 13.01], [-4.652, -1.743, 13.378], [-5.612, 2.263, 13.35], [-2.3, 4.884, 13.342], [-2.335, -1.334, 14.07], [-3.142, 2.686, 14.067], [-5.544, -4.085, 14.062], [-6.299, -0.002, 14.318], [-0.86, 3.207, 15.208], [-1.541, 7.29, 15.201], [-3.942, 0.416, 15.183], [-4.777, 4.578, 15.266], [-4.77, -1.813, 15.852], [-1.591, 0.906, 15.807], [-5.489, 2.282, 15.821], [-2.411, 5.022, 15.808], [-5.532, -4.079, 16.546], [-2.395, -1.362, 16.598], [-6.344, 0.02, 16.728], [-3.155, 2.733, 16.59], [-1.618, 7.301, 17.509], [-4.73, 4.534, 17.579], [-0.83, 3.157, 17.526], [-3.915, 0.452, 17.491], [-4.759, -1.819, 18.312], [-1.596, 0.909, 18.453], [-5.488, 2.189, 18.274], [-2.361, 5.051, 18.26], [-5.488, -4.127, 19.083], [-2.401, -1.358, 19.179], [-6.319, -0.037, 19.164], [-3.156, 2.76, 19.173], [-1.618, 7.238, 19.842], [-4.766, 4.568, 20.056], [-0.732, 3.062, 19.858], [-3.964, 0.494, 19.791]]}, "structure_relaxed_in_r2scan": {"lattice_angstrom": [[-1.573, 8.172, 0.0], [-6.291, -5.448, 0.0], [-0.111, -3.593, 35.805]], "species": ["V", "V", "V", "V", "Ni", "Ni", "Ni", "Ni", "Ga", "Ga", "Ga", "Ni", "Ni", "Ni", "Ga", "Ni", "V", "V", "V", "N", "N", "N", "N", "N", "N", "N", "Ga", "Ga", "Ga", "Ga", "Ga", "Ga", "Ga", "N", "N", "N", "N", "N", "N", "N", "Al", "Al", "Al", "Al", "Al", "Al", "Al", "N", "N", "N", "N", "N", "N", "N", "Ga", "Ga", "Ga", "Ga", "Ga", "Ga", "Ga", "N", "N", "N", "N", "N", "N", "N", "Al", "Al", "Al", "Al", "Al", "Al", "Al", "N", "N", "N", "N", "N", "N", "N", "Ga", "Ga", "Ga", "Ga", "Ga", "Ga", "Ga", "N", "N", "N", "N", "N", "N", "N", "Al", "Al", "Al", "Al", "Al", "Al", "Al", "N", "N", "N", "N", "N", "N", "N", "Ga", "Ga", "Ga", "Ga", "Ga", "Ga", "Ga", "N", "N", "N", "N", "N", "N", "N", "Al", "Al", "Al", "Al", "Al", "Al", "Al", "N", "N", "N", "N", "N", "N", "N", "Ga", "Ga", "Ga", "Ga", "Ga", "Ga", "Ga", "Ni", "Ga", "Ga", "Ga", "Ga", "Ni", "Ni", "Ni", "Ni", "V", "V", "V", "V", "Ni", "Ni", "Ni", "Ni", "Ga", "Ga", "Ga", "Ga", "Ni", "Ni", "Ni", "Ni", "V", "V", "V", "V", "Ni", "Ni", "Ni", "Ni", "Ga", "Ga", "Ga", "Ga", "Ni", "Ni", "Ni", "Ni"], "cartesian_positions_angstrom": [[-0.742, 0.418, -15.065], [-3.88, -2.226, -15.084], [-4.598, 1.815, -15.011], [-1.554, 4.57, -14.764], [-6.317, 3.729, -14.196], [-5.27, -0.404, -14.318], [-1.769, -1.565, -14.12], [-2.386, 1.938, -14.124], [-4.022, 4.176, -13.627], [-6.927, 1.45, -13.594], [-6.292, -2.713, -13.559], [-0.566, 0.373, -12.734], [-4.094, -2.353, -12.733], [-4.681, 2.097, -12.692], [-3.194, 0.009, -12.765], [-6.44, -0.47, -12.29], [-2.07, 3.259, -12.246], [-2.453, 5.498, -12.24], [-6.287, 3.658, -11.812], [-6.224, -5.35, -10.608], [-4.656, -2.825, -10.596], [-4.817, 2.74, -10.591], [-3.146, 0.001, -10.591], [-1.658, 2.752, -10.424], [-6.283, -0.075, -10.414], [-3.075, 5.494, -10.417], [-4.666, -0.966, -9.952], [-3.241, 1.776, -9.906], [-1.552, -0.809, -9.933], [-6.312, 1.736, -9.846], [-6.341, -3.565, -9.845], [-4.636, 4.554, -9.822], [-1.539, 4.539, -9.718], [-4.704, -0.931, -7.93], [-1.559, -0.884, -7.933], [-3.173, 1.812, -7.92], [-6.295, -3.621, -7.894], [-6.297, 1.811, -7.889], [-4.708, 4.537, -7.879], [-1.575, 4.537, -7.8], [-3.148, -0.006, -7.346], [-6.291, -5.444, -7.32], [-6.266, -0.013, -7.31], [-4.715, -2.721, -7.319], [-4.723, 2.72, -7.311], [-3.143, 5.474, -7.305], [-1.596, 2.71, -7.304], [-4.719, -2.726, -5.426], [-6.28, -0.002, -5.419], [-3.145, -0.002, -5.443], [-4.719, 2.724, -5.422], [0.001, 0.001, -5.428], [-1.58, 2.714, -5.416], [-3.149, 5.459, -5.417], [-6.291, -3.633, -4.756], [-1.572, 4.54, -4.764], [-4.711, -0.911, -4.757], [-6.292, 1.815, -4.757], [-1.574, -0.9, -4.756], [-3.151, 1.809, -4.756], [-4.718, 4.541, -4.757], [-6.291, -3.632, -2.798], [-1.573, 4.54, -2.798], [-4.718, -0.908, -2.798], [-6.291, 1.816, -2.798], [-1.573, -0.908, -2.798], [-3.145, 1.816, -2.798], [-4.718, 4.54, -2.798], [-4.718, -2.724, -2.226], [-6.291, 0.0, -2.226], [-3.145, 0.0, -2.226], [-4.718, 2.724, -2.226], [0.0, 0.0, -2.226], [-1.573, 2.724, -2.226], [-3.145, 5.448, -2.226], [-4.718, -2.724, -0.334], [-6.291, 0.0, -0.334], [-3.145, 0.0, -0.334], [-4.718, 2.724, -0.334], [0.0, 0.0, -0.334], [-1.573, 2.724, -0.334], [-3.145, 5.448, -0.334], [-6.291, -3.632, 0.334], [-1.573, 4.54, 0.334], [-4.718, -0.908, 0.334], [-6.291, 1.816, 0.334], [-1.573, -0.908, 0.334], [-3.145, 1.816, 0.334], [-4.718, 4.54, 0.334], [-6.291, -3.632, 2.3], [-1.573, 4.54, 2.3], [-4.718, -0.908, 2.3], [-6.291, 1.816, 2.3], [-1.573, -0.908, 2.3], [-3.145, 1.816, 2.3], [-4.718, 4.54, 2.3], [-4.718, -2.724, 2.872], [-6.291, 0.0, 2.872], [-3.145, 0.0, 2.872], [-4.718, 2.724, 2.872], [0.0, 0.0, 2.872], [-1.573, 2.724, 2.872], [-3.145, 5.448, 2.872], [-4.717, -2.725, 4.764], [-6.291, -0.0, 4.764], [-3.148, -0.003, 4.762], [-4.718, 2.726, 4.764], [0.002, -0.001, 4.762], [-1.574, 2.727, 4.762], [-3.148, 5.447, 4.764], [-6.293, -3.632, 5.424], [-1.574, 4.543, 5.432], [-4.721, -0.91, 5.432], [-6.288, 1.815, 5.432], [-1.572, -0.907, 5.424], [-3.146, 1.814, 5.424], [-4.719, 4.54, 5.436], [-6.301, -3.632, 7.38], [-1.569, -0.901, 7.38], [-3.142, 1.809, 7.379], [-4.72, 4.54, 7.402], [-6.283, 1.815, 7.393], [-4.724, -0.916, 7.394], [-1.578, 4.548, 7.393], [-4.736, -2.736, 7.971], [-4.702, 2.715, 7.971], [-3.149, 5.467, 7.97], [-6.292, 0.0, 7.975], [-1.58, 2.726, 7.958], [-3.146, -0.006, 7.957], [0.005, 0.003, 7.958], [-4.763, -2.766, 9.866], [-3.162, 5.505, 9.865], [-4.661, 2.707, 9.866], [-6.292, 0.001, 9.863], [-1.599, 2.739, 9.845], [-3.147, -0.029, 9.844], [-6.265, -5.434, 9.846], [-4.72, 4.54, 10.517], [-4.692, -0.974, 10.533], [-1.646, 4.549, 10.537], [-6.247, 1.874, 10.542], [-6.348, -3.652, 10.616], [-3.101, 1.779, 10.615], [-1.565, -0.851, 10.611], [-6.294, -0.007, 12.042], [-0.727, 3.165, 12.816], [-1.625, 7.214, 12.807], [-3.96, 0.505, 12.805], [-4.72, 4.528, 12.934], [-1.582, 0.91, 12.781], [-4.68, -1.729, 13.337], [-5.612, 2.246, 13.313], [-2.299, 4.918, 13.332], [-2.348, -1.324, 14.094], [-3.127, 2.67, 14.084], [-5.565, -4.103, 14.08], [-6.301, -0.004, 14.283], [-0.811, 3.222, 15.2], [-1.543, 7.208, 15.185], [-3.997, 0.407, 15.181], [-4.753, 4.559, 15.301], [-4.742, -1.832, 15.833], [-1.59, 0.89, 15.738], [-5.506, 2.289, 15.794], [-2.405, 4.977, 15.814], [-5.546, -4.08, 16.513], [-2.368, -1.371, 16.579], [-6.312, 0.023, 16.701], [-3.163, 2.677, 16.566], [-1.597, 7.295, 17.495], [-4.714, 4.543, 17.612], [-0.823, 3.173, 17.514], [-3.91, 0.439, 17.496], [-4.756, -1.828, 18.298], [-1.606, 0.94, 18.39], [-5.471, 2.198, 18.252], [-2.338, 5.082, 18.268], [-5.48, -4.14, 19.041], [-2.396, -1.336, 19.158], [-6.298, -0.026, 19.145], [-3.134, 2.795, 19.158], [-1.605, 7.242, 19.839], [-4.772, 4.593, 20.094], [-0.678, 3.054, 19.847], [-3.934, 0.539, 19.802]]}}, {"contact_face": "(111)", "contact_strains_percent": [2.5, 2.5], "area_angstrom2": 60.0, "formula": "Al28Ga51N63Ni29V12", "electron_barrier_eV": 1.21, "hole_barrier_eV": 2.98, "interface_energy_J_per_m2": 1.84, "rough_electron_barrier_at_the_opposite_face_eV": 2.19, "k_mesh": [4, 4, 1], "largest_force_eV_per_angstrom": 0.086, "relaxation_settled": true, "thickest_mixed_layer_angstrom": 0.0, "contact_atoms": 57, "contact_atoms_over_3.6_angstrom_from_the_semiconductors": 36, "structure_from_the_learned_potential": {"lattice_angstrom": [[-1.573, 8.172, 0.0], [-6.291, -5.448, 0.0], [0.13, 1.881, 35.218]], "species": ["Ni", "Ni", "Ni", "Ni", "V", "V", "V", "V", "Ni", "Ni", "Ni", "Ga", "Ga", "Ga", "Ni", "Ga", "Ni", "Ni", "N", "N", "N", "N", "N", "N", "N", "Ga", "Ga", "Ga", "Ga", "Ga", "Ga", "Ga", "N", "N", "N", "N", "N", "N", "N", "Al", "Al", "Al", "Al", "Al", "Al", "Al", "N", "N", "N", "N", "N", "N", "N", "Ga", "Ga", "Ga", "Ga", "Ga", "Ga", "Ga", "N", "N", "N", "N", "N", "N", "N", "Al", "Al", "Al", "Al", "Al", "Al", "Al", "N", "N", "N", "N", "N", "N", "N", "Ga", "Ga", "Ga", "Ga", "Ga", "Ga", "Ga", "N", "N", "N", "N", "N", "N", "N", "Al", "Al", "Al", "Al", "Al", "Al", "Al", "N", "N", "N", "N", "N", "N", "N", "Ga", "Ga", "Ga", "Ga", "Ga", "Ga", "Ga", "N", "N", "N", "N", "N", "N", "N", "Al", "Al", "Al", "Al", "Al", "Al", "Al", "N", "N", "N", "N", "N", "N", "N", "Ga", "Ga", "Ga", "Ga", "Ga", "Ga", "Ga", "Ni", "Ni", "Ni", "Ga", "Ga", "Ga", "Ga", "Ni", "Ni", "Ni", "Ni", "V", "V", "V", "V", "Ni", "Ni", "Ni", "Ni", "Ga", "Ga", "Ga", "Ga", "Ni", "Ni", "Ni", "Ni", "V", "V", "V", "V", "Ni", "Ni", "Ni", "Ni", "Ga", "Ga", "Ga", "Ga"], "cartesian_positions_angstrom": [[-5.455, 2.291, -15.063], [-2.598, 5.021, -15.079], [-4.866, -2.095, -15.063], [-1.508, 0.816, -14.57], [-4.783, 4.475, -14.189], [-4.728, 0.18, -14.145], [-7.537, 1.386, -14.067], [-0.763, 3.728, -14.013], [-2.5, -1.461, -13.635], [-5.458, -4.213, -13.585], [-3.163, 2.787, -13.544], [-5.298, 2.427, -12.47], [-4.741, -2.196, -12.476], [-2.717, 5.138, -12.452], [-6.346, -0.022, -12.411], [-2.967, 0.469, -12.367], [-0.556, -0.183, -12.327], [-1.144, 2.262, -12.334], [-4.796, 2.696, -10.557], [-4.698, -2.653, -10.549], [-3.106, 5.384, -10.533], [-1.553, 2.709, -10.517], [-1.589, 8.145, -10.505], [-6.289, -0.003, -10.493], [-3.131, 0.055, -10.462], [-4.728, 4.529, -9.936], [-6.258, -3.641, -9.884], [-1.584, -0.945, -9.864], [-1.533, 4.504, -9.834], [-4.709, -0.86, -9.831], [-3.161, 1.875, -9.845], [-6.334, 1.791, -9.82], [-4.721, 4.537, -7.951], [-6.28, -3.636, -7.914], [-1.579, -0.921, -7.904], [-4.715, -0.901, -7.886], [-3.151, 1.834, -7.895], [-1.567, 4.533, -7.884], [-6.297, 1.812, -7.876], [-4.711, -2.726, -7.332], [-3.152, 5.437, -7.329], [-0.008, -0.002, -7.32], [-3.142, 0.007, -7.322], [-1.564, 2.719, -7.317], [-4.725, 2.735, -7.319], [-6.291, -0.003, -7.3], [-4.715, -2.725, -5.44], [-6.291, -0.001, -5.416], [-3.145, 0.004, -5.433], [-4.72, 2.729, -5.43], [-0.006, 0.0, -5.431], [-1.57, 2.72, -5.429], [-3.15, 5.445, -5.438], [-6.288, -3.632, -4.759], [-1.576, 4.538, -4.759], [-4.715, -0.91, -4.76], [-6.294, 1.819, -4.758], [-1.576, -0.909, -4.761], [-3.146, 1.818, -4.759], [-4.719, 4.542, -4.757], [-6.291, -3.632, -2.798], [-1.573, 4.54, -2.798], [-4.718, -0.908, -2.798], [-6.291, 1.816, -2.798], [-1.573, -0.908, -2.798], [-3.145, 1.816, -2.798], [-4.718, 4.54, -2.798], [-4.718, -2.724, -2.226], [-6.291, 0.0, -2.226], [-3.145, 0.0, -2.226], [-4.718, 2.724, -2.226], [0.0, 0.0, -2.226], [-1.573, 2.724, -2.226], [-3.145, 5.448, -2.226], [-4.718, -2.724, -0.334], [-6.291, 0.0, -0.334], [-3.145, 0.0, -0.334], [-4.718, 2.724, -0.334], [0.0, 0.0, -0.334], [-1.573, 2.724, -0.334], [-3.145, 5.448, -0.334], [-6.291, -3.632, 0.334], [-1.573, 4.54, 0.334], [-4.718, -0.908, 0.334], [-6.291, 1.816, 0.334], [-1.573, -0.908, 0.334], [-3.145, 1.816, 0.334], [-4.718, 4.54, 0.334], [-6.291, -3.632, 2.3], [-1.573, 4.54, 2.3], [-4.718, -0.908, 2.3], [-6.291, 1.816, 2.3], [-1.573, -0.908, 2.3], [-3.145, 1.816, 2.3], [-4.718, 4.54, 2.3], [-4.718, -2.724, 2.872], [-6.291, 0.0, 2.872], [-3.145, 0.0, 2.872], [-4.718, 2.724, 2.872], [0.0, 0.0, 2.872], [-1.573, 2.724, 2.872], [-3.145, 5.448, 2.872], [-4.718, -2.72, 4.777], [-6.288, -0.001, 4.772], [-3.145, -0.003, 4.777], [-4.72, 2.729, 4.772], [-0.005, -0.002, 4.772], [-1.574, 2.725, 4.773], [-3.15, 5.45, 4.777], [-6.29, -3.633, 5.415], [-1.572, 4.543, 5.415], [-4.717, -0.905, 5.43], [-6.292, 1.817, 5.412], [-1.574, -0.909, 5.43], [-3.148, 1.816, 5.413], [-4.721, 4.543, 5.427], [-1.569, 4.543, 7.391], [-3.149, 1.817, 7.387], [-6.29, -3.636, 7.39], [-6.291, 1.816, 7.378], [-4.713, -0.896, 7.425], [-4.729, 4.541, 7.422], [-1.566, -0.917, 7.426], [-6.298, 0.017, 7.946], [-6.272, -5.449, 7.944], [-1.574, 2.723, 7.921], [-4.727, 2.71, 7.938], [-3.13, 0.016, 7.958], [-3.142, 5.428, 7.953], [-4.737, -2.716, 7.953], [-1.578, 2.723, 9.802], [-6.304, 0.045, 9.859], [-7.819, 2.712, 9.856], [-4.752, 2.699, 9.843], [-3.117, 0.032, 9.89], [-3.139, 5.407, 9.886], [-4.761, -2.71, 9.885], [-6.285, 1.821, 10.603], [-1.526, -0.942, 10.472], [-4.712, -0.851, 10.476], [-4.773, 4.519, 10.469], [-6.368, -3.684, 10.541], [-1.494, 4.504, 10.54], [-3.164, 1.914, 10.556], [-5.31, -2.384, 12.236], [-2.58, 0.305, 12.224], [-3.155, 4.753, 12.246], [-1.585, 2.742, 12.922], [-4.871, -0.062, 12.999], [-2.372, 6.946, 13.001], [-5.413, 4.012, 12.994], [-3.894, 2.134, 13.384], [-7.246, -0.431, 13.59], [-6.232, -4.413, 13.536], [-3.17, -1.823, 13.689], [-6.309, 1.832, 14.257], [-2.356, 0.482, 14.483], [-5.567, -2.236, 14.498], [-3.175, 4.518, 14.511], [-1.578, 2.744, 15.402], [-2.376, 6.765, 15.419], [-4.711, -0.013, 15.424], [-5.585, 4.168, 15.41], [-3.155, -1.792, 16.154], [-6.327, -4.538, 16.101], [-3.969, 2.285, 15.959], [-7.102, -0.447, 16.148], [-3.208, 4.496, 16.902], [-6.284, 1.843, 16.678], [-2.376, 0.524, 16.874], [-5.544, -2.237, 16.885], [-1.595, 2.736, 17.857], [-4.746, 0.019, 17.776], [-2.381, 6.789, 17.764], [-5.561, 4.092, 17.763], [-3.136, -1.844, 18.636], [-6.514, -4.616, 18.655], [-3.99, 2.399, 18.439], [-6.956, -0.568, 18.728], [-3.015, 4.504, 19.347], [-6.338, 1.819, 19.167], [-2.53, 0.572, 19.288], [-5.526, -2.443, 19.307]]}, "structure_relaxed_in_r2scan": {"lattice_angstrom": [[-1.573, 8.172, 0.0], [-6.291, -5.448, 0.0], [0.099, 1.828, 35.145]], "species": ["Ni", "Ni", "Ni", "Ni", "V", "V", "V", "V", "Ni", "Ni", "Ni", "Ga", "Ga", "Ga", "Ni", "Ga", "Ni", "Ni", "N", "N", "N", "N", "N", "N", "N", "Ga", "Ga", "Ga", "Ga", "Ga", "Ga", "Ga", "N", "N", "N", "N", "N", "N", "N", "Al", "Al", "Al", "Al", "Al", "Al", "Al", "N", "N", "N", "N", "N", "N", "N", "Ga", "Ga", "Ga", "Ga", "Ga", "Ga", "Ga", "N", "N", "N", "N", "N", "N", "N", "Al", "Al", "Al", "Al", "Al", "Al", "Al", "N", "N", "N", "N", "N", "N", "N", "Ga", "Ga", "Ga", "Ga", "Ga", "Ga", "Ga", "N", "N", "N", "N", "N", "N", "N", "Al", "Al", "Al", "Al", "Al", "Al", "Al", "N", "N", "N", "N", "N", "N", "N", "Ga", "Ga", "Ga", "Ga", "Ga", "Ga", "Ga", "N", "N", "N", "N", "N", "N", "N", "Al", "Al", "Al", "Al", "Al", "Al", "Al", "N", "N", "N", "N", "N", "N", "N", "Ga", "Ga", "Ga", "Ga", "Ga", "Ga", "Ga", "Ni", "Ni", "Ni", "Ga", "Ga", "Ga", "Ga", "Ni", "Ni", "Ni", "Ni", "V", "V", "V", "V", "Ni", "Ni", "Ni", "Ni", "Ga", "Ga", "Ga", "Ga", "Ni", "Ni", "Ni", "Ni", "V", "V", "V", "V", "Ni", "Ni", "Ni", "Ni", "Ga", "Ga", "Ga", "Ga"], "cartesian_positions_angstrom": [[-5.465, 2.326, -15.068], [-2.549, 5.02, -15.017], [-4.812, -2.057, -15.026], [-1.47, 0.807, -14.536], [-4.754, 4.479, -14.185], [-4.717, 0.214, -14.112], [-7.472, 1.383, -14.007], [-0.723, 3.699, -13.973], [-2.588, -1.473, -13.599], [-5.42, -4.225, -13.588], [-3.08, 2.852, -13.522], [-5.221, 2.414, -12.462], [-4.763, -2.219, -12.449], [-2.713, 5.22, -12.423], [-6.323, -0.008, -12.414], [-2.933, 0.5, -12.358], [-0.528, -0.192, -12.32], [-1.098, 2.232, -12.292], [-4.797, 2.697, -10.539], [-4.693, -2.65, -10.525], [-3.104, 5.385, -10.506], [-1.551, 2.697, -10.492], [-1.603, 8.148, -10.474], [-6.301, -0.005, -10.476], [-3.132, 0.06, -10.453], [-4.727, 4.529, -9.936], [-6.249, -3.643, -9.872], [-1.592, -0.942, -9.855], [-1.532, 4.498, -9.83], [-4.713, -0.85, -9.836], [-3.165, 1.876, -9.837], [-6.342, 1.789, -9.824], [-4.723, 4.536, -7.934], [-6.279, -3.634, -7.895], [-1.583, -0.922, -7.886], [-4.716, -0.899, -7.875], [-3.153, 1.834, -7.877], [-1.568, 4.53, -7.868], [-6.3, 1.812, -7.865], [-4.709, -2.724, -7.329], [-3.153, 5.434, -7.326], [-0.009, -0.004, -7.319], [-3.146, 0.007, -7.317], [-1.565, 2.719, -7.312], [-4.729, 2.734, -7.317], [-6.292, -0.002, -7.301], [-4.715, -2.725, -5.428], [-6.292, -0.001, -5.41], [-3.145, 0.003, -5.421], [-4.721, 2.728, -5.42], [-0.005, -0.001, -5.422], [-1.57, 2.72, -5.418], [-3.149, 5.443, -5.426], [-6.288, -3.633, -4.763], [-1.576, 4.537, -4.763], [-4.716, -0.909, -4.763], [-6.294, 1.818, -4.763], [-1.575, -0.911, -4.765], [-3.147, 1.818, -4.763], [-4.72, 4.541, -4.76], [-6.291, -3.632, -2.798], [-1.573, 4.54, -2.798], [-4.718, -0.908, -2.798], [-6.291, 1.816, -2.798], [-1.573, -0.908, -2.798], [-3.145, 1.816, -2.798], [-4.718, 4.54, -2.798], [-4.718, -2.724, -2.226], [-6.291, 0.0, -2.226], [-3.145, 0.0, -2.226], [-4.718, 2.724, -2.226], [0.0, 0.0, -2.226], [-1.573, 2.724, -2.226], [-3.145, 5.448, -2.226], [-4.718, -2.724, -0.334], [-6.291, 0.0, -0.334], [-3.145, 0.0, -0.334], [-4.718, 2.724, -0.334], [0.0, 0.0, -0.334], [-1.573, 2.724, -0.334], [-3.145, 5.448, -0.334], [-6.291, -3.632, 0.334], [-1.573, 4.54, 0.334], [-4.718, -0.908, 0.334], [-6.291, 1.816, 0.334], [-1.573, -0.908, 0.334], [-3.145, 1.816, 0.334], [-4.718, 4.54, 0.334], [-6.291, -3.632, 2.3], [-1.573, 4.54, 2.3], [-4.718, -0.908, 2.3], [-6.291, 1.816, 2.3], [-1.573, -0.908, 2.3], [-3.145, 1.816, 2.3], [-4.718, 4.54, 2.3], [-4.718, -2.724, 2.872], [-6.291, 0.0, 2.872], [-3.145, 0.0, 2.872], [-4.718, 2.724, 2.872], [0.0, 0.0, 2.872], [-1.573, 2.724, 2.872], [-3.145, 5.448, 2.872], [-4.718, -2.72, 4.775], [-6.287, -0.001, 4.768], [-3.143, -0.0, 4.775], [-4.717, 2.73, 4.769], [-0.004, 0.0, 4.769], [-1.572, 2.726, 4.769], [-3.148, 5.45, 4.775], [-6.292, -3.632, 5.422], [-1.571, 4.542, 5.422], [-4.716, -0.903, 5.434], [-6.291, 1.818, 5.412], [-1.572, -0.909, 5.435], [-3.146, 1.819, 5.422], [-4.721, 4.543, 5.433], [-1.567, 4.545, 7.387], [-3.148, 1.824, 7.386], [-6.293, -3.633, 7.388], [-6.291, 1.82, 7.365], [-4.713, -0.893, 7.415], [-4.73, 4.544, 7.414], [-1.565, -0.913, 7.417], [-6.298, 0.026, 7.961], [-6.268, -5.448, 7.963], [-1.573, 2.729, 7.952], [-4.732, 2.711, 7.957], [-3.129, 0.02, 7.968], [-3.139, 5.43, 7.967], [-4.74, -2.713, 7.965], [-1.574, 2.732, 9.828], [-6.289, 0.058, 9.855], [-7.816, 2.702, 9.86], [-4.763, 2.705, 9.848], [-3.111, 0.041, 9.882], [-3.131, 5.407, 9.881], [-4.766, -2.707, 9.879], [-6.283, 1.821, 10.716], [-1.525, -0.942, 10.474], [-4.707, -0.845, 10.474], [-4.775, 4.524, 10.469], [-6.377, -3.703, 10.593], [-1.462, 4.514, 10.604], [-3.173, 1.939, 10.596], [-5.349, -2.343, 12.217], [-2.547, 0.332, 12.203], [-3.177, 4.756, 12.22], [-1.589, 2.739, 12.978], [-4.826, -0.049, 12.992], [-2.384, 6.929, 13.004], [-5.426, 4.063, 12.989], [-3.919, 2.173, 13.27], [-7.205, -0.409, 13.311], [-6.231, -4.443, 13.355], [-3.165, -1.79, 13.722], [-6.301, 1.831, 14.169], [-2.343, 0.51, 14.431], [-5.586, -2.253, 14.447], [-3.143, 4.494, 14.452], [-1.588, 2.742, 15.451], [-2.417, 6.753, 15.404], [-4.663, -0.068, 15.391], [-5.559, 4.177, 15.377], [-3.146, -1.826, 16.139], [-6.311, -4.554, 16.014], [-3.977, 2.253, 15.914], [-7.088, -0.426, 16.011], [-3.191, 4.463, 16.872], [-6.287, 1.84, 16.613], [-2.343, 0.46, 16.855], [-5.55, -2.236, 16.845], [-1.592, 2.712, 17.816], [-4.729, 0.008, 17.742], [-2.395, 6.771, 17.752], [-5.575, 4.087, 17.719], [-3.161, -1.836, 18.563], [-6.481, -4.651, 18.599], [-4.011, 2.408, 18.41], [-6.995, -0.544, 18.559], [-3.016, 4.478, 19.312], [-6.342, 1.783, 19.108], [-2.506, 0.589, 19.264], [-5.574, -2.419, 19.254]]}}], "notes_on_the_results": {"notes": ["the search could add or remove atoms at the chemical potentials given, as if from a reservoir, and the interface energy includes what that gained; had the two crystals been their only source, with pure elements left over or the alloy's proportions shifted, the same cells would give 1.99 J/m², or less if those elements reacted in turn"]}, "run_times": ["structure search with the learned potential PET-MAD, 2 runs (183 to 186 atoms): 602 to 777 s each on 16 vCPUs (AMD EPYC, Intel Xeon).", "r²SCAN relaxation in our DFT code, 2 runs (183 to 186 atoms): 210 to 298 s each on 16 vCPUs (AMD EPYC).", "r²SCAN single point in our DFT code (186 atoms): 3,938 s on 16 vCPUs (Intel Xeon).", "r²SCAN single point in our DFT code (183 atoms): 175 s on 16 vCPUs (AMD EPYC)."]}